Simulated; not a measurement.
{"formula": "PdAuZn5", "space_group": "P4/mmm", "property": "plasma frequency and Fermi velocity", "method": {"name": "r²SCAN", "program": "The DFT code and BoltzTraP2 26.3.1", "known_error": "In our tests on 28 metals, its plasma frequencies missed the measured ones by 13% in the median and were mostly too high, most of all in the magnets Fe and FeSn, at 1.7 and 2.6 times the measured."}, "notes": ["BoltzTraP2 interpolated the bands from 1122 irreducible k-points. The sums over the Fermi surface are at 300 K, without spin–orbit coupling. The plasma frequency is Drude's, unscreened. All electrons are taken to have one mean free path λ, which isn't calculated. Correlations that make electrons heavier are left out."], "values": {"plasma_frequency_eV": 7.9, "rms_fermi_velocity_1e5_m_per_s": 11.6, "resistivity_times_mean_free_path_1e-16_ohm_m2": 9.62, "lowest_plasma_frequency_eV": 6.55, "highest_plasma_frequency_eV": 8.5, "resistivity_times_mean_free_path_along_best_axis_1e-16_ohm_m2": 8.51, "resistivity_times_mean_free_path_along_worst_axis_1e-16_ohm_m2": 13.0}, "structure": {"cell": {"a": 4.469, "c": 5.539}, "sites": [["Pd", "1a", 0, 0, 0], ["Au", "1d", 0.5, 0.5, 0.5], ["Zn", "1b", 0, 0, 0.5], ["Zn", "4i", 0, 0.5, 0.2324]], "relaxed_in": "r²SCAN", "starting_structure": "a calculated one from the Alexandria database"}, "ground_state": {"method": "r²SCAN", "program": "dft", "energy_above_hull_meV_per_atom": 70, "magnetic_order": "none"}, "notes_on_the_results": {"notes": ["The plasma frequency is 8.50 eV in the ab plane and 6.55 along c, with a root mean square of 7.90. On their own k-mesh, these sums have 0.28 states per eV and atom at the Fermi level.", "The resistivity times λ is 8.51 × 10⁻¹⁶ Ω m² in the ab plane and 13.0 along c, with a harmonic mean of 9.62."]}, "run_times": {"this_property": ["r²SCAN single point with band energies, 2 runs (7 atoms, 392 k-points): 11 s (bands at 75 k-points) and 14 s (bands at 189 k-points) on 4 vCPUs (AMD EPYC).", "r²SCAN single point with band energies, 5 runs (7 atoms, 392 k-points): from 6 s (bands at 432 k-points) to 15 s (bands at 1,122 k-points) on 16 vCPUs (AMD EPYC), summing to 53 s.", "BoltzTraP2, band interpolation and Boltzmann transport, 4 runs (7 atoms, 6 bands): from 8 s (189 irreducible k-points) to 20 s (1,122 irreducible k-points) on 4 vCPUs (AMD EPYC), summing to 52 s.", "Together these used 19 vCPU-minutes."]}}